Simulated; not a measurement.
{"formula": "La2O2(SO4)", "space_group": "C2/c", "property": "the elastic constants, and the bulk, shear and Young's moduli, in HSE06+D3", "method": {"name": "small strains in HSE06, starting from the crystal as relaxed in HSE06+D3", "program": "dft", "run_in": "HSE06+D3", "as_run": ["The DFT code strained the relaxed crystal in HSE06+D3. Its stresses are corrected for a coarse k-mesh by runs of r²SCAN+rVV10."], "in_general": "The crystal is relaxed in HSE06, with D3 dispersion if its ground state is in HSE06+D3 or has layers, chains or molecules, and strained slightly along each independent direction, in its magnetic order. Each cell's atoms are relaxed on a coarse k-mesh, and r²SCAN's change of stress on a fine one corrects for that, except in magnetic, correlated or nearly gapless insulators. The moduli are Hill's means at 0 K. The DFT code relaxes the crystal and each strained cell's atoms, and gives the stresses. Our own scripts combine them and fit the constants."}, "notes": ["The DFT code strained the relaxed crystal in HSE06+D3. Its stresses are corrected for a coarse k-mesh by runs of r²SCAN+rVV10."], "values": {"bulk_modulus_in_HSE06+D3_in_GPa": 117, "shear_modulus_in_HSE06+D3_in_GPa": 45, "Young's_modulus_in_HSE06+D3_in_GPa": 121}, "structure": {"cell": {"a": 14.251, "b": 4.251, "c": 8.304, "beta": 107.07}, "sites": [["La", "8f", 0.1673, 0.0063, 0.0836], ["S", "4e", 0, 0.4431, 0.25], ["O", "8f", 0.001, 0.2391, 0.3946], ["O", "8f", 0.0891, 0.3642, 0.7932], ["O", "8f", 0.2471, 0.4866, 0.6235]], "relaxed_in": "HSE06+D3", "starting_structure": "a calculated one from the Materials Project"}, "notes_on_the_results": {"notes": ["Elastic constants in GPa (atoms relaxed under strains of about 1%, x along a and y in the plane of a and b): C₁₁ = 170, C₁₂ = 98.2, C₁₃ = 87.1, C₂₂ = 177, C₂₃ = 79.7, C₃₃ = 179, C₄₄ = 67.2, C₅₅ = 45.9, C₆₆ = 35.7, C₁₅ = −8.0, C₂₅ = 8.6, C₃₅ = 5.6, C₄₆ = −6.9.", "A polycrystal, by Hill's mean: bulk modulus 117 GPa, shear modulus 45.4 GPa, Young's modulus 121 GPa, Poisson's ratio 0.33.", "Held at HSE06+D3's lattice and not its own, and with its atoms relaxed, r²SCAN+rVV10 gives a bulk modulus of 127 GPa and a shear modulus of 46.4 GPa."]}, "run_times": {"this_calculation": ["r²SCAN+rVV10 relaxation in a fixed cell for the elastic constants, 9 runs (18 atoms, 80 k-points): from 11 s (5 steps) to 43 s (6 steps) on 16 vCPUs, summing to 4.0 min.", "HSE06+D3 relaxation in a fixed cell for the elastic constants, 8 runs (18 atoms, 16 k-points): from 13 s to 57 s (both of those: 4 steps) on 16 vCPUs, summing to 3.0 min.", "r²SCAN+rVV10 single point for the elastic constants, 12 runs (18 atoms): from 7 s (16 k-points) to 29 s (80 k-points) on 4 vCPUs, summing to 3.0 min.", "r²SCAN+rVV10 single point for the elastic constants, 4 runs (18 atoms, 80 k-points): 5 to 9 s each on 16 vCPUs (AMD EPYC), summing to 26 s.", "Together these used 2.2 vCPU-hours."]}}